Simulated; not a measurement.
{"formula": "GaNbO4", "space_group": "C2/m", "property": "point defect", "of": {"defect": "Nb vacancy"}, "method": {"name": "r²SCAN supercell at one k-point, searched from several starting structures in PBEsol, relaxed in VASP, given its energies by single points in our DFT code, corrected for its size, and set against HSE06's band edges", "program": "VASP 6.6.1 for the supercells' structures, with our DFT code for their energies, our DFT code for the band edges and the permittivity, and pydefect 0.10.1 for the correction", "known_error": "This sort of defect wasn't checked systematically, but donors' levels deeper than 0.1 eV were 0.4 eV from measured ones on average, and anion vacancies' 0.6 eV; formation energies were 0.5 eV off for Schottky and Frenkel pairs, nearly all in halides, and a like calculation of neutral oxygen vacancies was 0.8 eV off. All those tests but the oxygen vacancies' had VASP's energies for the supercells, and not our DFT code's. The cells weren't relaxed again in our DFT code, which would usually change the energies only slightly. A capture's relaxation and emission peak are more sensitive to that."}, "notes": ["Charges from +3 to −5 were calculated, in a supercell of 72 atoms whose images lie 9.5 Å apart. There, at one mean-value k-point, away from Γ, VASP relaxed 86 defect structures with PBEsol, and then, with r²SCAN, the best at each charge that the defect held. A relaxation stops, often at its first step in the second functional, once it is predicted to gain under 4 meV more in the first or 8 meV in the second, and that gain is counted. One that runs out of steps may have up to 50 meV left. The size correction (after Kumagai and Oba) uses a static permittivity of 11.7 to 18.9 by axis.", "The remaining notes are on the crystal's structure and ground state.", "In a wide-gap oxide of Ti, V, Nb, Ta, Mo or W, the gap in r²SCAN is typically 0 to 15% below the measured edge of absorption, by our tests."], "caution": "Some of these results are doubtful; see the notes after them.", "structure": {"cell": {"a": 12.491, "b": 3.795, "c": 6.622, "beta": 107.9}, "sites": [["Ga", "4i", 0.1976, 0, 0.316], ["Nb", "4i", 0.1035, 0, 0.7323], ["O", "4i", 0.0543, 0, 0.3649], ["O", "4i", 0.1379, 0, 0.0162], ["O", "4i", 0.259, 0, 0.6454], ["O", "4i", 0.3621, 0, 0.2979]], "relaxed_in": "r²SCAN", "starting_structure": "a measured one from the Crystallography Open Database"}, "values": {"host_band_gap_eV": 5.12, "stable_charges": [3, 0, -1, -2, -5], "further_charges_may_be_stable": true, "transition_levels": [{"charges": "+3/0", "above_valence_band_eV": 1.18, "below_conduction_band_eV": 3.94}, {"charges": "0/-1", "above_valence_band_eV": 2.02, "below_conduction_band_eV": 3.1}, {"charges": "-1/-2", "above_valence_band_eV": 2.96, "below_conduction_band_eV": 2.16}, {"charges": "-2/-5", "above_valence_band_eV": null, "below_conduction_band_eV": null}], "formation_energy_with_fermi_level_at_valence_band_top_eV": {"+3": 3.2, "+2": 4.77, "+1": 5.68, "0": 6.74, "-1": 8.76, "-2": 11.72, "-3": 15.24, "-4": null, "-5": null}, "formation_energy_with_fermi_level_in_mid_gap_eV": 6.2, "growth_for_these_energies": {"favours_the_defect": "most", "chemical_potentials_from_elements_at_0_K_eV": {"Nb": -7.43}, "in_equilibrium_with": ["O₂ gas at 1000 K and 1 bar", "solid Ga₂O₃ from the Materials Project"]}, "opposite_growth": {"chemical_potentials_from_elements_at_0_K_eV": {"Nb": -1.51}, "in_equilibrium_with": ["solid GaO from our own calculations", "solid Nb₁₂O₂₉ from the Materials Project"], "adds_to_formation_energy_eV": 5.92}, "unpaired_electrons": {"+3": 2, "0": 1, "-1": 2, "-2": 1, "-5": null}, "capture_of_a_carrier": {"charge_before": -2, "captures": "hole", "zero_phonon_line_eV": 2.96, "relaxation_energy_eV": 1.11, "mean_phonon_energy_meV": 77, "huang_rhys_factor": null, "classical_barrier_to_nonradiative_capture_eV": null, "emission_peak_if_radiative_eV": 1.85, "emission_width_at_300_K_eV": 0.72}}, "ground_state": {"method": "r²SCAN", "program": "our DFT code", "energy_above_hull_meV_per_atom": 0, "magnetic_order": "none"}, "notes_on_the_results": {"notes": ["Aligned by the mean electrostatic potential, HSE06's valence-band top lies 0.73 eV below r²SCAN's, and its conduction-band bottom 0.39 eV above r²SCAN's, whose gap is 4.00 eV with the supercell's settings. Unless it is said below, a deep level stays put while those edges move, so its depth changes by that edge's shift.", "The formation energies and levels are from single points in our DFT code with r²SCAN, at the same k-point, on the structures that VASP relaxed: the perfect cell's and the defect's at charges of +3, +2, +1, 0, −1, −2, −3, −4 and −5. The elements' energies are our DFT code's too, as the chemical potentials are. The structures, the spins, the orbitals that decide which states count and the relaxation that follows a capture are VASP's. So are r²SCAN's own gap and band edges above, and the energy by which the perfect crystal traps a carrier, which therefore compares only roughly with the energies here.", "The level (+3/0) takes more than one electron at once (negative U), and there the charge +2 lies 0.38 eV higher and +1 lies 0.12 eV higher.", "At a charge of −5, one O atom nearby moves 1.6 Å, and then has 1 Ga at 1.85 Å and 2 Nb at 2.25 Å, while one other O atom moves 1.0 Å away from the site. At a charge of −2, with one unpaired electron and 70% of the atoms' spin on one O, one O atom nearby moves 1.7 Å, into the empty site, and then has 1 O at 1.35 Å. At a charge of −1, with two unpaired electrons and 93% of the atoms' spin on two O, one O atom nearby moves 1.5 Å, and then has 1 O at 1.23 Å. At a charge of 0, with one unpaired electron and 91% of the atoms' spin on three O, one O atom nearby moves 2.0 Å, into the empty site, and then has 2 O at 1.35 to 1.37 Å. At a charge of +3, with two unpaired electrons and 86% of the atoms' spin on four O, one O atom nearby moves 1.9 Å, into the empty site, and then has 2 O at 1.34 to 1.40 Å, while one other O atom moves 1.3 Å, and 5 atoms have between them formed 3 O–O bonds of 1.34 to 1.40 Å.", "At a charge of −3 it or the atoms near it can rearrange, but the best such structure that was found misses being stable by 0.02 eV where it comes nearest: one O atom nearby moves 3.0 Å, into the empty site, and then has 1 O at 1.50 Å.", "At a charge of −2 the defect can capture a hole from the valence-band top, which frees 2.96 eV. The atoms then move, by 4.4 amu^½ Å in mass-weighted distance, and give 1.11 eV to phonons, so the emission peaks at 1.85 eV. Of that relaxation, 0.32 eV is the correction for the cell's size, mostly for the ions' polarisation beyond it. The motion and its forces are only those within the cell. By the forces that set off that motion, the phonons' mean energy is 77 meV. That makes the band 0.69 eV wide at half its height in the cold, and 0.72 eV at 300 K. The classical barrier to capture and the Huang–Rhys factor are too sensitive to the small forces that were left on the initial structure to be given. Any error in HSE06's gap passes into these energies. Stiff modes rule the phonons' mean energy, and far softer ones the atoms' motion, so a Huang–Rhys factor made from that energy couldn't be trusted. The hole is taken from its band's edge, though by this method it first traps itself in this crystal, by 0.57 eV, which would lower the zero-phonon line by as much. In our tests in GaN, this method's emission peaks were 0.15 to 0.9 eV too low.", "At a charge of −3 or above, the vacancy's holes can bond the anions around it in many ways. So further starting structures brought those anions together, or moved one towards the empty site. The most promising new structures, if any, were also relaxed in r²SCAN, and count where it finds them clearly lower. A still lower one isn't ruled out. At a charge of −5 the correction for the cell's size is 3.9 eV. It takes the charge as a point, and hasn't been tested here at so high a charge, so what rests on that state is less sure than usual.", "With the Fermi level at the conduction-band bottom, Ga on Nb's site and a distant vacancy of Ga together may cost less, so there this vacancy may turn into such a pair.", "O₂ is taken as no richer than at 1000 K and 1 bar, and all else is at 0 K. With the Fermi level near enough to the conduction-band bottom its energy is below zero, so it would form until it had pushed the Fermi level back.", "The size correction reaches 3.9 eV, so the energy at a charge of −3, −4 and −5 is less sure. Each charge's spin was chosen at a k-point that splits degenerate levels, and in PBEsol unless another came close there, so a higher one may be the true one. Only the nearest neighbours are listed, so longer bonds may be left out. In such a compound of Nb, HSE06's gap may be too wide as well as too narrow, and the levels' depths err with it. The edges' error also passes into the formation energies of charged states, and of those with a shallow or localised carrier.", "Separate calculations, on this crystal or similar ones, suggest that, at a charge of −4 or −5, the vacancy may have a lower structure than this search found, in which an atom of another element has left its own site for the empty one. So the values that this is estimated to change most aren't given, and others may be off by some tenths of an eV. The other values and notes are for the structures that were found, which may persist behind a barrier that wasn't calculated.", "At one or more charges, the potentials at the distant atoms, on which the correction for the supercell's size is aligned, disagree among themselves. So that correction is unusually uncertain there, and the values that it's likeliest to spoil aren't given.", "The remaining notes are on the crystal's structure and ground state.", "The crystal's relaxation began in space group C2 with 12 atoms in the primitive cell, and ended within 0.03 Å of the higher symmetry of space group C2/m."]}, "run_times": {"this_property": ["Our DFT code, r²SCAN single point, 11 runs: from 6 s (12 atoms, 72 k-points) to 89 s (71 atoms, 1 k-point, spin-polarised, charged cell) on 4 vCPUs, summing to 10 min.", "Our DFT code, HSE06 single point with band energies (12 atoms, 36 k-points, bands at 6 k-points): 44 s on 16 vCPUs (AMD EPYC).", "Our DFT code, r²SCAN single point with band energies (12 atoms, 135 k-points, bands at 4 k-points): 9 s on 4 vCPUs (AMD EPYC).", "Our DFT code, r²SCAN DFPT Γ-point phonons, permittivity and Born charges with their ground state (12 atoms, 72 k-points, further k-points of its own for the field's response): 23 s on 16 vCPUs (AMD EPYC).", "pydefect, finite-size charge corrections, 99 runs: 2 to 4 s each on 4 vCPUs, summing to 3.9 min.", "Its runs, timed or not, include those on the perfect crystal, and any on an element, but not those behind its hull of competing phases."]}}